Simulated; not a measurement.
{"material": "CoGa on CdSe(10-10)", "family": "semiconductors under one contact", "design": {"semiconductor": "CdSe", "face": "(10-10)", "contact": "CoGa"}, "name": "CoGa on CdSe(10-10)", "semiconductor": "CdSe", "semiconductor_face": "(10-10)", "contact": "CoGa", "contact_structure": "CsCl type", "contact_space_group": "Pm-3m", "spin": "parallel moments", "terminating_element": null, "segregated_element": null, "method": "Periodic cells of alternating semiconductor and contact, each with two interfaces and its own orientation of the contact, which takes the strain. The learned potential PET-MAD chose each cell's endings and arrangement. Our DFT code then relaxed all but the semiconductor's middle in r²SCAN (PAW, 480 eV). A barrier joins r²SCAN's Fermi level to the bulk's HSE06 band edges through the electrostatic potential in that middle, with spin–orbit coupling in the valence edge. It and the interface energy are means of the cell's two interfaces. The interface energy is against the bulk semiconductor and the strained contact, whose strain energy is the learned potential's, at the chemical potentials given, which are in the middle of any range that is left free, and against the pure element for any added atoms. That with no reservoir has each cell at the potentials that favour it least, of those that the two crystals allow. A relaxation has settled once its forces are under 0.12 eV/Å and the next step promises under 0.03 eV, or once they are under 0.35 eV/Å and two steps have gained under 0.03 eV.", "check_against_measurements": {"summary": "The calculated electron barriers were compared with 84 published values, for cleanly laid metals and a few silicides on 16 semiconductors, and their difference between two semiconductors under one contact was 0.42 eV off (root mean square), or 0.38 eV without two partly finished cases. Diamond, SiC, GaN and ZnO were then set aside, as their barriers had been 0.6 to 1.2 eV off in separate checks of changing the contact, and on the other eleven it was 0.30 eV off, against 0.58 eV for predicting none, with barriers that were 0.16 eV too low on average, and nearly 0.4 eV on ZnS, ZnTe and CdTe. The difference between two contacts on one III–V crystal was worse than predicting none, and so was that between two nitrides or other such compounds on Si or Ge. On Ge, counting a later comparison, six of the seven contacts that were calculated under 0.35 eV measure 0.49 to 0.60. The ordered alloys, InAs, GaSb, AlSb, AlP, BP, BAs, BeTe, CdSe, the polar faces of CdS, compound contacts on any of these but Si and Ge, hole barriers, interface energies and the effect of changing the face are unchecked.", "properties": {"electron barrier": {"bar": "missed, with an error in a change of 0.42 eV, against a bar of 0.40 and 1.50 for predicting no change, once two partly finished cases are counted", "least_change_taken_as_resolved": "0.45 eV"}}, "failed": {"a barrier's change between two contacts on one III–V crystal": "an error in a change of 0.22 eV, against a bar of 0.40 and 0.17 for predicting no change", "a barrier's change between two nitrides or other such compounds on Si or Ge": "an error in a change of 0.36 eV, against a bar of 0.40 and 0.26 for predicting no change"}}, "notes": ["with one cell, the barrier is that of the arrangement found, and another search could give a different one", "every interface is clean and at 0 K; the search lets the outer 3 to 4 Å of each crystal mix, which for a reactive metal can take up most or all of the contact, as that may be only 11 Å thick", "the search is short and can miss the lowest arrangement, and the barriers have no image lowering or band bending", "the k-mesh is shifted to leave out the zone's centre, so states at a band's very edge aren't sampled; a negative barrier means that the Fermi level lies in the band, and its size is rough", "VASP supplied the band edges' small steps from the k-mesh to the true extrema, and the spin–orbit shift", "the learned potential has no spin; in r²SCAN the moments were set parallel and no other order was tried, though the real crystal may be antiferromagnetic or nonmagnetic"], "caution": "Some of these results are doubtful; see the notes after them.", "electron_barrier_eV": -0.04, "hole_barrier_eV": 1.46, "hse06_band_gap_eV": 1.41, "interface_energy_J_per_m2": 0.93, "interface_energy_with_no_reservoir_J_per_m2": 1.21, "values_are": "means over the cells", "cells_without_a_result": 1, "barrier_standard_error_eV": 0.14, "barrier_standard_error_is": "from the difference between a cell's two interfaces", "chemical_potentials_against_the_elements_eV": {"Cd": -0.76, "Se": -0.76, "Co": -0.18, "Ga": -0.18}, "cells": [{"contact_face": "(210)", "contact_strains_percent": [5.5, -3.6], "area_angstrom2": 92.4, "formula": "Cd40Co42Ga51Se42", "electron_barrier_eV": -0.04, "hole_barrier_eV": 1.46, "interface_energy_J_per_m2": 0.93, "rough_electron_barriers_at_the_semiconductors_upper_and_lower_faces_from_the_field_in_its_middle_eV": [-0.19, 0.1], "k_mesh": [4, 2, 1], "largest_force_eV_per_angstrom": 0.109, "relaxation_settled": true, "thickest_mixed_layer_angstrom": 0.1, "contact_atoms": 93, "contact_atoms_over_3.6_angstrom_from_the_semiconductors": 70, "structure_from_the_learned_potential": {"lattice_angstrom": [[0.0, 7.089, 0.0], [-13.038, 0.0, 0.0], [-4.586, 1.88, 38.738]], "species": ["Co", "Co", "Co", "Co", "Co", "Ga", "Ga", "Ga", "Ga", "Ga", "Co", "Co", "Co", "Co", "Co", "Ga", "Ga", "Ga", "Ga", "Ga", "Co", "Co", "Co", "Ga", "Ga", "Ga", "Ga", "Ga", "Cd", "Cd", "Se", "Se", "Se", "Cd", "Se", "Cd", "Cd", "Se", "Se", "Cd", "Se", "Cd", "Se", "Cd", "Cd", "Se", "Cd", "Se", "Cd", "Se", "Cd", "Se", "Cd", "Se", "Cd", "Se", "Cd", "Se", "Cd", "Se", "Cd", "Se", "Cd", "Se", "Cd", "Se", "Cd", "Se", "Cd", "Se", "Cd", "Se", "Cd", "Se", "Cd", "Se", "Cd", "Se", "Cd", "Se", "Cd", "Se", "Cd", "Se", "Cd", "Se", "Cd", "Se", "Cd", "Se", "Cd", "Se", "Cd", "Se", "Se", "Cd", "Se", "Se", "Cd", "Cd", "Cd", "Se", "Cd", "Cd", "Se", "Se", "Se", "Se", "Ga", "Cd", "Se", "Ga", "Ga", "Ga", "Ga", "Ga", "Co", "Co", "Co", "Co", "Ga", "Ga", "Ga", "Ga", "Ga", "Co", "Co", "Co", "Co", "Co", "Ga", "Ga", "Ga", "Ga", "Ga", "Co", "Co", "Co", "Co", "Co", "Ga", "Ga", "Ga", "Ga", "Ga", "Co", "Co", "Co", "Co", "Co", "Ga", "Ga", "Ga", "Ga", "Ga", "Co", "Co", "Co", "Co", "Co", "Ga", "Ga", "Ga", "Ga", "Ga", "Co", "Co", "Co", "Co", "Co", "Ga", "Ga", "Ga", "Ga", "Ga"], "cartesian_positions_angstrom": [[-0.793, 0.697, -17.074], [-3.4, 6.401, -17.074], [-6.018, 4.96, -17.099], [-11.236, 2.067, -17.087], [-8.651, 3.564, -17.072], [-2.896, 1.746, -16.487], [-5.523, 0.272, -16.462], [-10.742, 4.493, -16.41], [-0.239, 3.079, -16.395], [-8.092, 5.95, -16.373], [-7.595, 1.36, -15.884], [-12.877, 5.488, -15.804], [-2.355, 4.148, -15.756], [-4.987, 2.874, -15.765], [-10.24, 7.012, -15.754], [-7.075, 3.739, -15.1], [-4.444, 5.249, -15.088], [-9.724, 2.349, -15.099], [-12.317, 0.869, -15.053], [-1.855, 6.514, -14.981], [-3.932, 0.538, -14.706], [-1.389, 1.818, -14.643], [-9.16, 4.675, -14.498], [-6.041, 1.215, -14.097], [-8.515, 0.041, -14.072], [-11.327, 5.45, -14.04], [-0.722, 3.968, -13.93], [-3.441, 2.805, -13.849], [-0.295, 0.871, -12.41], [-4.204, 7.053, -12.2], [-8.726, 4.311, -12.094], [-4.229, 4.241, -11.916], [-13.028, 4.804, -11.761], [-8.684, 6.959, -11.467], [-11.045, 0.867, -10.787], [-6.519, 3.391, -10.769], [-10.849, 3.502, -10.698], [-2.23, 0.892, -10.596], [-6.366, 0.742, -10.603], [-2.128, 3.548, -10.458], [-6.539, 4.377, -8.261], [-10.924, 0.03, -8.227], [-10.835, 4.442, -8.21], [-2.148, 0.021, -8.101], [-6.504, 7.048, -8.068], [-2.165, 4.455, -8.018], [-8.677, 3.537, -6.901], [-8.731, 0.863, -6.939], [-4.408, 3.543, -6.891], [-4.343, 0.885, -6.875], [-12.969, 3.567, -6.887], [-13.018, 0.909, -6.882], [-4.346, 7.088, -4.391], [-4.346, 4.424, -4.391], [-13.038, 7.088, -4.391], [-13.038, 4.424, -4.391], [-8.692, 7.088, -4.391], [-8.692, 4.424, -4.391], [-6.519, 3.544, -3.136], [-6.519, 0.879, -3.136], [-2.173, 3.544, -3.136], [-2.173, 0.879, -3.136], [-10.865, 3.544, -3.136], [-10.865, 0.879, -3.136], [-2.173, 7.088, -0.627], [-2.173, 4.424, -0.627], [-10.865, 7.088, -0.627], [-10.865, 4.424, -0.627], [-6.519, 7.088, -0.627], [-6.519, 4.424, -0.627], [-4.346, 3.544, 0.627], [-4.346, 0.879, 0.627], [-13.038, 3.544, 0.627], [-13.038, 0.879, 0.627], [-8.692, 3.544, 0.627], [-8.692, 0.879, 0.627], [-13.038, 7.088, 3.136], [-13.038, 4.424, 3.136], [-8.692, 7.088, 3.136], [-8.692, 4.424, 3.136], [-4.346, 7.088, 3.136], [-4.346, 4.424, 3.136], [-2.173, 3.544, 4.391], [-2.173, 0.879, 4.391], [-10.865, 3.544, 4.391], [-10.865, 0.879, 4.391], [-6.519, 3.544, 4.391], [-6.519, 0.879, 4.391], [-10.911, 7.015, 6.827], [-10.925, 4.377, 6.937], [-6.437, 7.132, 6.898], [-6.395, 4.459, 6.895], [-2.216, 7.01, 6.841], [-2.145, 4.356, 6.992], [-8.727, 0.935, 7.946], [-8.622, 3.579, 7.938], [-0.033, 0.839, 8.069], [-4.283, 0.842, 8.251], [-4.317, 3.502, 8.273], [-13.033, 3.506, 8.371], [-0.118, 6.632, 10.285], [-8.68, 4.602, 10.454], [-8.729, 0.157, 10.434], [-4.428, 0.025, 10.801], [-4.582, 4.444, 10.841], [-13.002, 4.144, 10.934], [-6.606, 1.436, 11.285], [-11.079, 0.838, 11.688], [-6.795, 4.609, 11.975], [-10.631, 3.707, 12.086], [-2.052, 0.223, 12.066], [-6.957, 2.281, 13.536], [-4.354, 4.058, 13.51], [-1.83, 5.343, 13.524], [-9.456, 1.031, 13.702], [-12.126, 6.745, 13.69], [-6.511, 4.65, 14.22], [-11.555, 1.989, 14.238], [-1.183, 0.624, 14.281], [-9.041, 3.296, 14.312], [-0.644, 2.952, 14.569], [-8.541, 5.726, 14.641], [-5.896, 7.019, 14.68], [-11.09, 4.406, 14.717], [-3.282, 1.528, 14.71], [-2.732, 3.938, 15.244], [-5.35, 2.389, 15.318], [-0.188, 5.326, 15.32], [-7.905, 1.06, 15.469], [-10.522, 6.778, 15.477], [-2.287, 6.38, 15.978], [-4.842, 4.926, 15.994], [-12.65, 0.725, 16.077], [-7.45, 3.483, 16.101], [-10.046, 2.11, 16.123], [-12.152, 3.136, 16.646], [-4.342, 0.27, 16.671], [-6.929, 5.903, 16.675], [-1.715, 1.702, 16.669], [-9.551, 4.54, 16.715], [-6.396, 1.26, 17.306], [-3.813, 2.685, 17.24], [-8.994, 6.929, 17.32], [-11.657, 5.519, 17.279], [-1.216, 4.098, 17.23], [-5.878, 3.669, 17.937], [-3.292, 5.099, 17.858], [-8.491, 2.264, 17.964], [-11.114, 0.844, 17.953], [-0.697, 6.507, 17.916], [-5.367, 6.098, 18.538], [-2.778, 0.425, 18.531], [-7.974, 4.689, 18.552], [-10.607, 3.27, 18.554], [-0.167, 1.853, 18.536], [-4.85, 1.423, 19.186], [-2.26, 2.832, 19.128], [-7.451, 0.012, 19.183], [-10.074, 5.682, 19.167], [-12.699, 4.26, 19.161], [-4.328, 3.832, 19.79], [-1.75, 5.246, 19.78], [-6.93, 2.431, 19.815], [-9.549, 1.012, 19.81], [-12.179, 6.677, 19.799], [-3.825, 6.235, 20.43], [-1.228, 0.587, 20.412], [-6.41, 4.857, 20.408], [-9.031, 3.447, 20.403], [-11.659, 2.0, 20.431], [-3.308, 1.563, 21.069], [-0.712, 2.989, 21.038], [-5.92, 0.168, 21.066], [-8.493, 5.868, 21.07], [-11.116, 4.455, 21.042]]}, "structure_relaxed_in_r2scan": {"lattice_angstrom": [[0.0, 7.089, 0.0], [-13.038, 0.0, 0.0], [-4.59, 1.867, 38.806]], "species": ["Co", "Co", "Co", "Co", "Co", "Ga", "Ga", "Ga", "Ga", "Ga", "Co", "Co", "Co", "Co", "Co", "Ga", "Ga", "Ga", "Ga", "Ga", "Co", "Co", "Co", "Ga", "Ga", "Ga", "Ga", "Ga", "Cd", "Cd", "Se", "Se", "Se", "Cd", "Se", "Cd", "Cd", "Se", "Se", "Cd", "Se", "Cd", "Se", "Cd", "Cd", "Se", "Cd", "Se", "Cd", "Se", "Cd", "Se", "Cd", "Se", "Cd", "Se", "Cd", "Se", "Cd", "Se", "Cd", "Se", "Cd", "Se", "Cd", "Se", "Cd", "Se", "Cd", "Se", "Cd", "Se", "Cd", "Se", "Cd", "Se", "Cd", "Se", "Cd", "Se", "Cd", "Se", "Cd", "Se", "Cd", "Se", "Cd", "Se", "Cd", "Se", "Cd", "Se", "Cd", "Se", "Se", "Cd", "Se", "Se", "Cd", "Cd", "Cd", "Se", "Cd", "Cd", "Se", "Se", "Se", "Se", "Ga", "Cd", "Se", "Ga", "Ga", "Ga", "Ga", "Ga", "Co", "Co", "Co", "Co", "Ga", "Ga", "Ga", "Ga", "Ga", "Co", "Co", "Co", "Co", "Co", "Ga", "Ga", "Ga", "Ga", "Ga", "Co", "Co", "Co", "Co", "Co", "Ga", "Ga", "Ga", "Ga", "Ga", "Co", "Co", "Co", "Co", "Co", "Ga", "Ga", "Ga", "Ga", "Ga", "Co", "Co", "Co", "Co", "Co", "Ga", "Ga", "Ga", "Ga", "Ga", "Co", "Co", "Co", "Co", "Co", "Ga", "Ga", "Ga", "Ga", "Ga"], "cartesian_positions_angstrom": [[-0.802, 0.723, -17.091], [-3.404, 6.433, -17.099], [-6.022, 4.993, -17.123], [-11.248, 2.093, -17.116], [-8.646, 3.597, -17.106], [-2.9, 1.772, -16.484], [-5.523, 0.318, -16.49], [-10.734, 4.537, -16.449], [-0.251, 3.108, -16.414], [-8.107, 5.99, -16.399], [-7.603, 1.416, -15.874], [-12.88, 5.511, -15.814], [-2.36, 4.174, -15.75], [-4.988, 2.876, -15.79], [-10.222, 7.047, -15.737], [-7.062, 3.776, -15.155], [-4.45, 5.265, -15.132], [-9.75, 2.376, -15.153], [-12.325, 0.883, -15.072], [-1.854, 6.554, -15.02], [-3.942, 0.536, -14.717], [-1.379, 1.863, -14.643], [-9.146, 4.686, -14.51], [-6.033, 1.26, -14.099], [-8.482, 0.074, -14.07], [-11.305, 5.513, -14.083], [-0.699, 4.029, -13.949], [-3.455, 2.826, -13.868], [-0.279, 0.897, -12.422], [-4.248, 6.992, -12.211], [-8.707, 4.265, -12.105], [-4.241, 4.202, -11.879], [-13.063, 4.74, -11.717], [-8.695, 6.92, -11.469], [-11.046, 0.832, -10.749], [-6.534, 3.365, -10.756], [-10.849, 3.468, -10.735], [-2.234, 0.863, -10.607], [-6.385, 0.714, -10.566], [-2.132, 3.51, -10.428], [-6.546, 4.358, -8.242], [-10.925, -0.003, -8.216], [-10.834, 4.413, -8.221], [-2.142, 0.01, -8.128], [-6.507, 7.026, -8.048], [-2.17, 4.446, -7.991], [-8.69, 3.521, -6.906], [-8.735, 0.848, -6.92], [-4.414, 3.524, -6.894], [-4.333, 0.869, -6.87], [-12.965, 3.553, -6.895], [-13.021, 0.896, -6.877], [-4.346, 7.088, -4.391], [-4.346, 4.424, -4.391], [-13.038, 7.088, -4.391], [-13.038, 4.424, -4.391], [-8.692, 7.088, -4.391], [-8.692, 4.424, -4.391], [-6.519, 3.544, -3.136], [-6.519, 0.879, -3.136], [-2.173, 3.544, -3.136], [-2.173, 0.879, -3.136], [-10.865, 3.544, -3.136], [-10.865, 0.879, -3.136], [-2.173, 7.088, -0.627], [-2.173, 4.424, -0.627], [-10.865, 7.088, -0.627], [-10.865, 4.424, -0.627], [-6.519, 7.088, -0.627], [-6.519, 4.424, -0.627], [-4.346, 3.544, 0.627], [-4.346, 0.879, 0.627], [-13.038, 3.544, 0.627], [-13.038, 0.879, 0.627], [-8.692, 3.544, 0.627], [-8.692, 0.879, 0.627], [-13.038, 7.088, 3.136], [-13.038, 4.424, 3.136], [-8.692, 7.088, 3.136], [-8.692, 4.424, 3.136], [-4.346, 7.088, 3.136], [-4.346, 4.424, 3.136], [-2.173, 3.544, 4.391], [-2.173, 0.879, 4.391], [-10.865, 3.544, 4.391], [-10.865, 0.879, 4.391], [-6.519, 3.544, 4.391], [-6.519, 0.879, 4.391], [-10.907, 6.991, 6.83], [-10.909, 4.355, 6.925], [-6.423, 7.107, 6.9], [-6.395, 4.437, 6.895], [-2.216, 6.987, 6.841], [-2.151, 4.335, 6.969], [-8.712, 0.909, 7.916], [-8.614, 3.553, 7.972], [-0.032, 0.806, 8.047], [-4.274, 0.824, 8.235], [-4.314, 3.483, 8.284], [-13.027, 3.473, 8.332], [-0.153, 6.611, 10.29], [-8.73, 4.546, 10.473], [-8.718, 0.107, 10.404], [-4.423, -0.014, 10.796], [-4.614, 4.415, 10.839], [-13.093, 4.097, 10.876], [-6.601, 1.392, 11.262], [-11.063, 0.776, 11.58], [-6.83, 4.645, 11.99], [-10.742, 3.646, 12.079], [-2.072, 0.242, 12.067], [-6.958, 2.286, 13.514], [-4.349, 4.024, 13.518], [-1.84, 5.377, 13.538], [-9.454, 1.014, 13.679], [-12.122, 6.78, 13.684], [-6.496, 4.668, 14.223], [-11.53, 2.034, 14.206], [-1.159, 0.682, 14.287], [-9.053, 3.293, 14.29], [-0.619, 2.991, 14.596], [-8.516, 5.741, 14.68], [-5.867, 7.043, 14.709], [-11.084, 4.442, 14.725], [-3.271, 1.543, 14.746], [-2.723, 3.945, 15.233], [-5.357, 2.399, 15.296], [-0.184, 5.351, 15.309], [-7.904, 1.068, 15.456], [-10.521, 6.798, 15.454], [-2.27, 6.4, 15.987], [-4.829, 4.932, 16.003], [-12.631, 0.76, 16.084], [-7.436, 3.49, 16.085], [-10.045, 2.119, 16.132], [-12.132, 3.169, 16.675], [-4.328, 0.287, 16.691], [-6.916, 5.919, 16.684], [-1.705, 1.717, 16.698], [-9.526, 4.554, 16.714], [-6.386, 1.266, 17.304], [-3.808, 2.698, 17.237], [-8.99, 6.94, 17.313], [-11.637, 5.542, 17.27], [-1.213, 4.112, 17.229], [-5.877, 3.669, 17.94], [-3.285, 5.112, 17.868], [-8.475, 2.272, 17.965], [-11.1, 0.842, 17.958], [-0.691, 6.505, 17.908], [-5.36, 6.101, 18.57], [-2.77, 0.429, 18.565], [-7.962, 4.698, 18.579], [-10.593, 3.279, 18.581], [-0.152, 1.869, 18.564], [-4.849, 1.439, 19.218], [-2.262, 2.848, 19.158], [-7.454, 0.025, 19.204], [-10.072, 5.696, 19.189], [-12.696, 4.289, 19.19], [-4.339, 3.858, 19.815], [-1.763, 5.27, 19.812], [-6.937, 2.452, 19.845], [-9.55, 1.036, 19.831], [-12.186, 6.702, 19.821], [-3.84, 6.265, 20.497], [-1.228, 0.624, 20.457], [-6.419, 4.876, 20.469], [-9.035, 3.481, 20.451], [-11.661, 2.016, 20.477], [-3.312, 1.582, 21.136], [-0.716, 3.013, 21.088], [-5.935, 0.18, 21.12], [-8.5, 5.89, 21.121], [-11.124, 4.474, 21.086]]}}], "notes_on_the_results": {"notes": ["at electron barriers under 0.16 eV the Fermi level is inside r²SCAN's own conduction band, whose electrons may hold the barrier up", "the search could add or remove atoms at the chemical potentials given, as if from a reservoir, and the interface energy includes what that gained; had the two crystals been their only source, with pure elements left over, the same cells would give 1.21 J/m², or less if those elements reacted in turn", "the calculated gap is 0.2 to 0.4 eV narrower than the measured one"]}, "run_times": ["structure search with the learned potential PET-MAD, 2 runs (174 to 175 atoms): 845 to 1,847 s each on 16 vCPUs (AMD EPYC).", "r²SCAN relaxation in our DFT code, 2 runs (174 to 175 atoms): 819 to 1,220 s each on 60 vCPUs (Intel Xeon).", "r²SCAN single point in our DFT code, with no result: 10,072 s on 60 vCPUs (AMD EPYC).", "r²SCAN single point in our DFT code (175 atoms): 540 s on 60 vCPUs (Intel Xeon)."]}